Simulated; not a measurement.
{"title": "Diffusion of Nb through V₂N, by V vacancies", "series": ["Guests in V₂N, on the V site", "Nb in conducting nitrides, on a metal's site"], "method": "Plane-wave PAW DFT in our DFT code, in a neutral periodic cell of the ideal crystal, of fixed size, at 0 K, with no zero-point energy or spin–orbit coupling. The learned potential PET-MAD-S 1.6 proposed starting structures, and gives none of the values. r²SCAN relaxed them with quicker settings: a 2×2×2 k-mesh, a smearing of 0.2 eV, coarser grids, larger cores for a host's late metals, and plane waves that fade out around 390 eV. r²SCAN's energies are single points at those structures, on a 6×6×6 mesh (interpolated from a coarser one) with that cutoff at 510 eV and a search for lower electronic and magnetic states, and are extrapolated from a smearing of 0.1 eV to none. PBEsol, RPBE and optB86b-vdW gave single points on the coarse mesh, with spin only where r²SCAN has moments and with those structures stretched to each one's own lattice, and take r²SCAN's correction for the mesh. As a second code, VASP repeated r²SCAN's single points on the coarse mesh, at 600 eV and with its own PAW datasets, and takes the same correction. It's left out where its run seems to have lost the guest's moment, or didn't converge.", "search": "The potential found 34 forms and tried 137 paths between them. r²SCAN then made 18 relaxations, screened the saddles that could matter by single points, and made 12 climbing-image elastic bands, from bent starts. No saddle's vibrations were calculated. The search allows one vacancy, within 5.0 Å of the guest, and at most one host atom on a wrong site, so it leaves out clusters of vacancies. This is diffusion through the perfect lattice, while in a real film grain boundaries are often much faster.", "definitions": "The migration barrier is the highest saddle of the lowest path found on which the guest can travel without end, over the defect's lowest form. The pair has to travel as a whole, so the vacancy must also get round the guest, or leave it and come back. A binding energy is positive where the two attract. The activation energies are the highest saddle over the lone guest on its site, with and without the cost of making the vacancy, and hold at low temperature while few guests are paired. But where a vacancy costs less than the binding energy, most guests on these sites are paired in equilibrium, so the one with equilibrium vacancies counts from the pair, and equals the migration barrier. Clusters aren't allowed for. A guest that prefers another sort of site has to pay that difference too. A removed host atom goes to a reservoir at either of two limits. Each is where the host meets that pure element (body-centred cubic V; N₂ gas) or, if that comes first, where the other element's vacancies cost nothing. Each method has its own limits, which are named as in r²SCAN. These are outer bounds, which ignore antisites, the host's other compounds and any that the guest would form. A relaxation volume is by how much the defect would swell the crystal at a fixed shape (which the bulk modulus also assumes), and directions are on the conventional cell's three axes.", "known_errors": "Against measurements, the main method's activation energies with equilibrium vacancies, taken at a pure element's chemical potential or midway between the two and not at these records' narrower limits, were 51% off on average (2.25 eV, and at worst 101% too high, for Mo in MoSi₂) for 10 cases in TiC, ZrC, NbC, NiAl, MoSi₂, TiSi₂, CoSi₂ and TiN, and 9 were too high. That misses our mark for the values. The other functionals erred alike. The cell's size and the search's limits explain a part. The rest, which wasn't tested, is probably that real samples are off stoichiometry, and diffuse by clusters of defects or along boundaries. So diffusion in a real film may be many decades faster. The barrier wasn't checked apart from the other terms. In tests, a final mesh 1.6 times as dense moved 9 barriers by 0.01 eV on average (0.4% of their size, and 0.03 eV at most), and 21 vacancies' formation energies by 0.03 eV on average (1.4% of their size, and 0.13 eV at most). Cells of twice the size moved 14 barriers by 0.09 eV on average (3.0% of their size, and 0.39 eV at most), and 12 vacancies' formation energies by 0.07 eV on average (2.3% of their size, and 0.29 eV at most). VASP in our DFT code's place moved 7 barriers by 0.01 eV on average (0.3% of their size, and 0.02 eV at most), and 4 vacancies' formation energies by 0.01 eV on average (0.3% of their size, and 0.02 eV at most). The search can miss a lower path or form. Of 53 routes that a test searched again, twice as hard and with other potentials, 4 ended with a saddle or a resting form over 0.1 eV lower, and 2 with one that much higher, by up to 23% of the barrier. Binding energies are less sure in proportion. The denser mesh moved 7 of them by 0.03 eV on average (9% of their size, and 0.06 eV at most), and the larger cells moved 10 by 0.04 eV (10%, and 0.14 eV at most).", "host": {"name": "V₂N", "structure": "ε-Fe₂N type, a hexagonal metal with half its octahedral holes filled", "space_group": "P-31m (162)", "r²SCAN lattice constants, Å": [4.876, 4.876, 4.515], "r²SCAN bulk modulus, GPa": 287, "supercell": "108 sites, at least 10.75 Å from their images", "formation energy, eV per atom": {"r²SCAN": -1.1, "PBEsol": -1.12, "RPBE": -0.85, "optB86b-vdW": -1.1, "r²SCAN in VASP": -1.1}, "r²SCAN mean Bader charges, e": {"V": 0.89, "N": -1.79}, "r²SCAN chemical potentials, in eV from the pure elements'": {"V-rich": {"V": 0.0, "N": -3.29}, "N-rich": {"V": -1.64, "N": 0.0}}}, "values": {"migration barrier, eV": {"r²SCAN": 2.67, "PBEsol": 2.72, "RPBE": 2.61, "optB86b-vdW": 2.6, "r²SCAN in VASP": 2.68}, "vacancy's formation energy, eV": {"against pure V": {"r²SCAN": 2.77, "PBEsol": 3.0, "RPBE": 2.48, "optB86b-vdW": 2.88, "r²SCAN in VASP": 2.76}, "V-rich": {"r²SCAN": 2.77, "PBEsol": 3.0, "RPBE": 2.48, "optB86b-vdW": 2.88, "r²SCAN in VASP": 2.76}, "N-rich": {"r²SCAN": 1.13, "PBEsol": 1.31, "RPBE": 1.21, "optB86b-vdW": 1.23, "r²SCAN in VASP": 1.11}}, "activation energy with equilibrium vacancies, eV": {"V-rich": {"r²SCAN": 5.21, "PBEsol": 5.5, "RPBE": 4.9, "optB86b-vdW": 5.26, "r²SCAN in VASP": 5.2}, "N-rich": {"r²SCAN": 3.56, "PBEsol": 3.81, "RPBE": 3.62, "optB86b-vdW": 3.62, "r²SCAN in VASP": 3.55}}, "binding energy of the lowest pair, eV": {"r²SCAN": 0.24, "PBEsol": 0.22, "RPBE": 0.19, "optB86b-vdW": 0.22, "r²SCAN in VASP": 0.24}, "activation energy at a fixed concentration of vacancies, eV": {"r²SCAN": 2.44, "PBEsol": 2.5, "RPBE": 2.41, "optB86b-vdW": 2.38, "r²SCAN in VASP": 2.44}, "r²SCAN binding energy of a pair 4.51 Å apart, partly with the quicker settings, eV": -0.02, "the path's highest hop that moves the guest": {"in which": "the guest moves 2.79 Å", "its top over the lowest pair, eV": {"r²SCAN": 2.61, "PBEsol": 2.54, "RPBE": 2.54, "optB86b-vdW": 2.46, "r²SCAN in VASP": 2.61}}, "directions": "That barrier is for travel along [0 0 1] or any equivalent. A vacancy that goes further than 5.0 Å from the guest wasn't tried, and might open more directions at that barrier.", "migration barrier in all three dimensions (an upper bound), eV": {"r²SCAN": 2.77, "PBEsol": 2.87, "RPBE": 2.64, "optB86b-vdW": 2.74, "r²SCAN in VASP": 2.77}, "agreement": "r²SCAN, PBEsol, RPBE and optB86b-vdW put the migration barrier from 2.60 to 2.72 eV, a spread of 4% of r²SCAN's value."}, "rates": {"about": "Each is log₁₀ of a rate in s⁻¹, as ν exp(−E/kT) with that functional's energy. ν is 5.6 THz, the frequency in a sine-shaped well of the limiting hop's r²SCAN height, length and mass. That leaves out the entropy and the number of equivalent hops, which can add two or more decades, and an error of 0.1 eV is 0.75 decades at 400 °C.", "one pair's passages over the highest saddle": {"100 °C": {"r²SCAN": -23.4, "PBEsol": -24.0, "RPBE": -22.5, "optB86b-vdW": -22.4}, "400 °C": {"r²SCAN": -7.3, "PBEsol": -7.6, "RPBE": -6.8, "optB86b-vdW": -6.7}, "800 °C": {"r²SCAN": 0.2, "PBEsol": -0.0, "RPBE": 0.5, "optB86b-vdW": 0.5}}}, "the lowest form, in r²SCAN": {"form": "The guest is on a site of V, 0.12 Å from its centre. Empty site: V (2.6 Å from the guest).", "guest's nearest atoms' distances, Å": {"N": [2.03, 2.09, 2.11]}, "guest's Bader charge, e": 0.95, "guest's Bader volume, Å³": 14.8, "guest's moment, μB": 0.0, "relaxation volume, Å³": 1.9, "atoms around the guest (x y z from it, Å)": "N -0.90 1.46 1.09; N 1.63 -0.04 -1.31; N -0.86 -1.45 -1.26; V 0.77 -1.44 2.15; V -1.70 -0.01 2.14; V -0.03 2.81 -0.04; V 2.42 -1.44 -0.10; V 2.47 1.40 -0.24; V -0.07 -2.87 -0.10; V -2.50 -1.42 -0.12; V 0.77 -1.43 -2.41; V 0.80 1.39 -2.43; V -2.56 1.39 -0.09; V -1.69 -0.05 -2.40; N 1.58 -2.86 1.01; N 1.57 2.80 -1.26"}, "the highest saddle, in r²SCAN": {"on a hop in which": "an atom of V moves 2.79 Å", "that atom's nearest atoms' distances, Å": {"N": [1.95, 2.24, 2.32, 2.36, 2.39], "V": [2.39, 2.44]}, "guest's nearest atoms' distances, Å": {"N": [2.07, 2.08, 2.09]}, "guest's Bader charge, e": 0.98, "guest's Bader volume, Å³": 14.5, "guest's moment, μB": 0.0, "relaxation volume, Å³": 2.4, "atoms around the guest (x y z from it, Å)": "N -0.87 -1.43 -1.21; N -0.80 1.53 1.15; N 1.72 0.07 -1.18; V 0.87 -1.34 2.23; V -1.58 0.10 -2.29; V 0.06 -2.78 -0.02; V 0.86 -1.33 -2.34; V -1.53 0.17 2.38; V 0.91 1.51 2.24; V 2.53 -1.33 0.00; V -2.45 1.54 0.02; V 0.90 1.49 -2.31; V 2.49 1.49 -0.01; V 0.08 2.93 0.02; N -3.19 0.19 -1.17; N 1.69 -2.75 1.11"}, "path": {"about": "Energies here are r²SCAN's with the quicker settings, over form A, which is the lowest with the final ones. These hops can be repeated without end, and each round advances the guest by 4.51 Å along [0 0 1] on average.", "forms": {"A": {"energy, eV": 0.0, "form": "The guest is on a site of V, 0.12 Å from its centre. Empty site: V (2.6 Å from the guest)."}, "B": {"energy, eV": 0.22, "form": "The guest is on a site of V, 0.03 Å from its centre. Empty site: V (4.8 Å from the guest)."}, "C": {"energy, eV": 0.11, "form": "The guest is on a site of V, 0.07 Å from its centre. Empty site: V (2.7 Å from the guest)."}, "D": {"energy, eV": 0.21, "form": "The guest is on a site of V, 0.02 Å from its centre. Empty site: V (4.9 Å from the guest)."}, "E": {"energy, eV": 0.12, "form": "The guest is on a site of V, 0.05 Å from its centre. Empty site: V (2.8 Å from the guest)."}}, "hops": [{"from": "A", "to": "B", "in which": "an atom of V moves 2.74 Å", "top, eV": 2.54}, {"from": "B", "to": "C", "in which": "an atom of V moves 2.64 Å", "top, eV": 2.18}, {"from": "C", "to": "D", "in which": "an atom of V moves 2.79 Å", "top, eV": 2.67}, {"from": "D", "to": "E", "in which": "an atom of V moves 2.73 Å", "top, eV": 2.64}, {"from": "E", "to": "E", "in which": "the guest moves 2.79 Å", "top, eV": 2.62}, {"from": "E", "to": "D", "in which": "an atom of V moves 2.73 Å", "top, eV": 2.64}, {"from": "D", "to": "C", "in which": "an atom of V moves 2.79 Å", "top, eV": 2.67}, {"from": "C", "to": "B", "in which": "an atom of V moves 2.64 Å", "top, eV": 2.18}, {"from": "B", "to": "A", "in which": "an atom of V moves 2.74 Å", "top, eV": 2.54}, {"from": "A", "to": "A", "in which": "the guest moves 2.52 Å", "top, eV": 2.34}]}, "run_times": ["r²SCAN relaxation of the perfect supercell, in our DFT code (108 atoms): 55 s on 16 vCPUs (AMD EPYC).", "r²SCAN single points at the full cutoff, on the fine mesh with a search for lower electronic states, and on the coarse mesh, in our DFT code, 2 runs (107 to 108 atoms): 657 to 684 s each on 16 vCPUs (AMD EPYC).", "single points in PBEsol, RPBE, optB86b-vdW, in our DFT code, 2 runs (107 to 108 atoms): 103 to 105 s each on 8 vCPUs (AMD EPYC).", "relaxations of a reference crystal or molecule in each functional, in our DFT code, 8 runs (1 to 9 atoms): 7 to 49 s each on 8 vCPUs (AMD EPYC).", "a search for forms and paths with the learned potential PET-MAD-S 1.6, which only proposes structures (107 atoms): 915 s on 8 vCPUs (Intel Xeon).", "a stretch of the search for the lowest path, which is many r²SCAN relaxations and elastic bands, in our DFT code (107 atoms): 585 s on one H100.", "r²SCAN single points at the full cutoff, on the fine mesh with a search for lower electronic states, and on the coarse mesh, in our DFT code, 8 runs (107 to 108 atoms): 27 to 48 s each on one H100.", "single points in PBEsol, RPBE, optB86b-vdW, in our DFT code, 2 runs (107 to 108 atoms): 14 to 106 s each on one H100.", "a search for single sites' forms with the learned potential PET-MAD-S 1.6, which only proposes structures, 2 runs (107 to 108 atoms): 70 to 533 s each on 4 vCPUs (AMD EPYC).", "r²SCAN relaxations of one site, in our DFT code, 2 runs (107 to 108 atoms): 203 to 436 s each on 8 vCPUs (AMD EPYC, AMD EPYC 9755)."]}